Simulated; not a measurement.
{"formula": "WMo2Fe", "space_group": "Cmmm", "property": "electric field gradients and quadrupole couplings", "method": {"name": "r²SCAN", "program": "dft", "known_error": "In our tests on 74 crystals, none a known magnet or with a U, 83 quadrupole couplings lay typically 10% from the measured ones, but small ones can be far off, and in four salts with nearly degenerate d orbitals Fe's Mössbauer splittings were mostly 1.6 to 3 times too large."}, "notes": ["The gradients are for atoms at rest. Vzz is the tensor's principal value of largest size. A coupling is the size of eQVzz/h, for the isotope's tabulated quadrupole moment Q (Stone, IAEA, INDC(NDS)-0833, 2021).", "Spin–orbit coupling is left out, which can move the gradients at and beside W. In our tests it moved some heavy elements' by next to nothing, and Bi's in Bi₂Se₃ by over half.", "We haven't compared a gradient at W with measurement, so the known error doesn't cover it.", "The gradients are those of the magnetic state, whose order, uneven filling of the orbitals or slight distortion can give a site a gradient or an asymmetry that the structure's symmetry forbids. Where it makes a site's atoms differ, the largest is given. An NQR line leaves out the hyperfine field of that order, which would split it.", "The remaining notes are on the crystal's structure and ground state.", "r²SCAN puts the magnetic metals Cr, Fe and Co too low in energy beside many of their compounds, so one that has been made can seem unstable, most of all where that element is among its competing phases.", "r²SCAN can give a metal moments that are too large, or that the real one lacks, and can choose the wrong order."], "caution": "Some of these results are doubtful; see the notes after them.", "structure": {"cell": {"a": 3.152, "b": 4.341, "c": 8.679}, "sites": [["W", "2a", 0, 0, 0], ["Mo", "4l", 0, 0.5, 0.2597], ["Fe", "2d", 0, 0, 0.5]], "relaxed_in": "r²SCAN", "starting_structure": "a calculated one from the Alexandria database"}, "values": {"sites": {"W": {"Vzz_1e21_V_per_m2": 2.21, "asymmetry": 0.27}, "Mo": {"Vzz_1e21_V_per_m2": 1.14, "asymmetry": 0.91, "Vzz_axis": "along b", "isotope": "95Mo", "quadrupole_coupling_size_MHz": 0.609, "highest_NQR_line_MHz": 0.163}, "Fe": {"Vzz_1e21_V_per_m2": -1.4, "asymmetry": 0.88}}}, "ground_state": {"method": "r²SCAN", "program": "dft", "energy_above_hull_meV_per_atom": 91, "magnetic_order": "antiferromagnetic"}, "notes_on_the_results": {"notes": ["By Löwdin's projections, Mo's d orbitals hold 5.35 electrons, and dxy + dx²−y² − (dxz + dyz)/2 − dz² is +0.04, with z along the axis of Vzz. These counts move charge from anions to cations, so they compare only between sites with like neighbours, and to about 0.03 electron. A positive imbalance makes Vzz more positive, but uneven p orbitals, which aren't counted, often outweigh it.", "At W and Fe, a coarser mesh of k-points may change the gradient by up to a quarter, or by 0.04 × 10²¹ V/m² where it is small.", "Where the asymmetry is near 1, Vzz's sign and axis say little."]}, "run_times": {"this_property": ["r²SCAN single point with electric field gradients, 2 runs (8 atoms, spin-polarised): 32 s (1,728 k-points) and 38 s (3,600 k-points) on 16 vCPUs (AMD EPYC).", "r²SCAN single point (8 atoms, 972 k-points, spin-polarised): 21 s on 16 vCPUs (AMD EPYC).", "Together these used 24 vCPU-minutes."]}}